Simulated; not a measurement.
{"formula": "Ag3Ga(PO4)2", "space_group": "C2/m", "property": "relaxed structure and formation energy", "method": {"name": "r²SCAN", "program": "dft", "known_error": "On oxides and halides in our tests, it missed measured formation enthalpies by 0.07 eV per atom and volumes by 1% on average. Its competing phases and elements may have used any of our builds. Put on one zero, their energies agreed within 0.13 meV per atom in nine of ten, but about one magnetic run in fifty ended in another state."}, "notes": ["The hull is built from a list of measured and predicted phases of these elements, in the same method. Most of those were relaxed by a learned potential and then loosely by DFT, which in a few left the potential's cell as it was.", "In our tests the cohesive energies of 22 transition metals missed by 0.4 eV per atom on average, and a compound carries its elements' errors in proportion.", "A label such as Ag1 counts that element's sites, in the structure's order.", "Our list of phases has no other structure of this formula, so none was compared.", "r²SCAN puts Cu's and Ag's filled d levels too high, so such a compound's gap is typically 0.8 to 1.5 eV too narrow, and can close."], "structure": {"cell": {"a": 8.454, "b": 5.277, "c": 7.443, "beta": 95.47}, "sites": [["Ag", "2a", 0, 0, 0], ["Ag", "4i", 0.3493, 0, 0.8403], ["Ga", "2c", 0, 0, 0.5], ["P", "4i", 0.3351, 0, 0.3042], ["O", "4i", 0.2215, 0, 0.4496], ["O", "4i", 0.2455, 0, 0.1132], ["O", "8j", 0.055, 0.2632, 0.6851]], "relaxed_in": "r²SCAN", "before_relaxation": {"source": "a calculated one, made by putting other elements into a structure from the Materials Project or the Crystallography Open Database and relaxing it with the learned potential PET-OMat", "space_group": "C2/m", "cell": {"a": 8.628, "b": 5.349, "c": 7.537, "beta": 96.12}, "sites": [["Ag", "2a", 0, 0, 0], ["Ag", "4i", 0.3662, 0, 0.8532], ["Ga", "2c", 0, 0, 0.5], ["P", "4i", 0.331, 0, 0.3018], ["O", "4i", 0.2169, 0, 0.4424], ["O", "4i", 0.244, 0, 0.1081], ["O", "8j", 0.0598, 0.2645, 0.6856]]}}, "values": {"formation_energy_eV_per_atom": -1.682, "energy_above_hull_meV_per_atom": 14, "cohesive_energy_eV_per_atom": 4.61, "band_gap_eV": 2.0, "gap_is_direct": false, "least_direct_gap_eV": 2.2, "density_g_per_cm3": 5.86, "volume_Å3_per_atom": 11.8, "magnetic_order": "none", "dimensions_of_bonding": 3, "is_polar": false, "nearest_neighbours_Å": {"P–O": 1.51, "Ga–O": 1.94, "Ag–O": 2.16}, "neighbours": {"Ag1": "6 O (2 at 2.16 and 4 at 2.80 Å, the nearest two 180° apart) and 4 Ag at 3.12 Å", "Ag2": "8 O at 2.29 to 3.00 Å and 2 Ag at 3.12 Å [3 more O at 3.41 to 3.42 Å]", "Ga": "6 O (2 at 1.94 and 4 at 1.98 Å) [GaO₆ octahedron]", "P": "4 O (1 at 1.51 and 3 at 1.55 Å)", "O1": "1 P at 1.51 Å, 1 Ga at 1.94 Å (P–O–Ga 146°) and 1 Ag at 3.00 Å", "O2": "1 P at 1.55 Å and 4 Ag (1 at 2.16, 1 at 2.29 and 2 at 2.79 Å)", "O3": "1 P at 1.55 Å, 1 Ga at 1.98 Å (P–O–Ga 134°) and 3 Ag (1 at 2.51, 1 at 2.80 and 1 at 2.98 Å)"}, "shortest_distances_of_other_pairs_Å": {"Ag–P": 2.97, "Ag–Ga": 3.7}, "lowest_mixture_of_other_formulas": [{"formula": "Ag3PO4", "space_group": "C2/c", "share_of_atoms": 0.571, "formation_energy_eV_per_atom": -1.234, "structure_is_by_analogy": true}, {"formula": "GaPO4", "space_group": "P3_121", "share_of_atoms": 0.429, "formation_energy_eV_per_atom": -2.312, "structure_is_from": "the Materials Project"}], "energy_above_that_mixture_meV_per_atom": 14}, "notes_on_the_results": {"notes": ["DFT reaches this structure both by itself and after a learned potential has taken the relaxation's first steps. No distortion of lower symmetry was looked for, except any that an order of spins or orbitals brings, so the crystal may be unstable against one.", "Through its 6 O, Ag1 shares faces with 2 Ag, edges with 4 Ag and 2 Ga, and corners with 6 P. Through its 8 O, Ag2 shares faces with 1 Ag and 1 Ga, edges with 4 Ag and 3 P, and corners with 6 Ag, 2 Ga and 2 P. Through its 6 O, Ga shares faces with 2 Ag, edges with 2 Ag, and corners with 4 Ag and 6 P. Through its 4 O, P shares edges with 3 Ag, and corners with 5 Ag and 3 Ga.", "The formation energy is relative to fcc Ag, α-Ga, black P (measured enthalpies usually start from red P or else from white P, which lies higher) and O₂ molecules.", "The Ag₃PO₄ in the mixture lies 12 meV per atom below a measured form, which is in space group P-43n (COD 1007043).", "No moments survive from a start with parallel spins.", "The band gap is indirect, from a point near k = (0, 0.6, 0.5) to Γ. The least direct gap lies at Γ. Here k is in the reciprocal axes of the conventional cell."]}, "run_times": {"relaxation_and_ground_state": ["The learned potential PET-MAD, first guess at the structure, which DFT may not use (14 atoms): 17 s on 4 vCPUs (AMD EPYC).", "r²SCAN single point, 3 runs (14 atoms): from 14 s (63 k-points, spin-polarised) to 19 s (240 k-points) on 4 vCPUs (AMD EPYC), summing to 48 s.", "r²SCAN relaxation (14 atoms, 63 k-points, 6 steps): 8 s on 16 vCPUs (AMD EPYC).", "r²SCAN relaxation (14 atoms, 36 k-points, 6 steps): 16 s on 4 vCPUs (AMD EPYC).", "r²SCAN single point with band energies (14 atoms, 63 k-points, bands at 130 k-points): 6 s on 16 vCPUs (AMD EPYC).", "r²SCAN single point with band energies (14 atoms, 63 k-points, bands at 28 k-points): 14 s on 4 vCPUs (AMD EPYC).", "Together these used 10 vCPU-minutes."]}}